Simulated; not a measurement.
{"formula": "Ba3Sr4O7", "space_group": "Immm", "property": "elastic stiffness", "method": {"name": "r²SCAN, from the stresses under strains of about 1% with the atoms relaxed, at 0 K", "program": "dft", "known_error": "In our tests of r²SCAN on semiconductors and insulators without moments, the bulk modulus was typically 6% from the measured one (167 crystals), and the shear modulus 4%, mostly too high (57)."}, "notes": ["The constants are the independent ones, in Voigt's notation, with x along a and y in the plane of a and b.", "The first three moduli are a polycrystal's, as Hill's means of Reuss's and Voigt's bounds, and they give the sound speeds and the Debye temperature. The hydrostatic bulk modulus is a single crystal's, in the limit of zero pressure. The minimum conductivity is Cahill's estimate of what vibrations alone would carry in the same solid fully disordered, at high temperature, and isn't the crystal's.", "An elastically stable crystal can still have unstable vibrations.", "The remaining notes are on the crystal's structure and ground state.", "The gap in r²SCAN is typically 20 to 30% too narrow, by our tests."], "values": {"bulk_modulus_GPa": 82.5, "shear_modulus_GPa": 46.1, "young_modulus_GPa": 116, "poisson_ratio": 0.26, "elastically_stable": true, "elastic_constants_GPa": {"C11": 144, "C12": 47.9, "C13": 55.0, "C22": 152, "C23": 48.6, "C33": 144, "C44": 41.6, "C55": 49.0, "C66": 44.5}, "density_g_per_cm3": 5.46, "hydrostatic_bulk_modulus_GPa": 82.5, "bulk_modulus_bounds_GPa": [82.5, 82.5], "shear_modulus_bounds_GPa": [45.9, 46.2], "universal_anisotropy_index": 0.03, "bulk_over_shear_modulus": 1.79, "young_moduli_along_x_y_z_GPa": [117, 128, 116], "linear_compressibilities_along_x_y_z_per_TPa": [4.07, 4.0, 4.05], "longitudinal_sound_speed_km_per_s": 5.13, "transverse_sound_speed_km_per_s": 2.9, "mean_sound_speed_km_per_s": 3.23, "debye_temperature_K": 360, "minimum_lattice_thermal_conductivity_W_per_m_K": 0.86}, "structure": {"cell": {"a": 3.763, "b": 5.336, "c": 26.466}, "sites": [["Ba", "2a", 0, 0, 0], ["Ba", "4i", 0, 0, 0.1451], ["Sr", "4i", 0, 0, 0.2852], ["Sr", "4i", 0, 0, 0.4282], ["O", "2d", 0.5, 0, 0.5], ["O", "4j", 0.5, 0, 0.0735], ["O", "4j", 0.5, 0, 0.2221], ["O", "4j", 0.5, 0, 0.3597]], "relaxed_in": "r²SCAN", "starting_structure": "a calculated one from the Materials Project"}, "ground_state": {"method": "r²SCAN", "program": "dft", "energy_above_hull_meV_per_atom": 36, "magnetic_order": "none"}, "run_times": {"this_property": ["r²SCAN relaxation in a fixed cell for the elastic constants, 7 runs (14 atoms, 80 k-points): from 11 s (5 steps) to 17 s (6 steps) on 16 vCPUs (AMD EPYC), summing to 93 s."]}}